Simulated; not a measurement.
{"material": "A free film of monoclinic (P2₁/c) HfO2 with (-111) faces, 5 layers of cations thick, at its crystal's own lattice, with 1 × (NH3 taken up) on each face of the cell", "series": ["A free film of monoclinic (P2₁/c) HfO2 with (-111) faces, 5 layers of cations thick, at its crystal's own lattice, with both faces ended alike. What changes is the ending.", "A free film of a compound in the phase monoclinic (P2₁/c) with (-111) faces, 5 layers of cations thick, at its crystal's own lattice, with 1 × (NH3 taken up) on each face of the cell. What changes is the compound.", "A free film of monoclinic (P2₁/c) HfO2 with (-111) faces, 5 layers of cations thick, at its crystal's own lattice, with n × (NH3 taken up) on each face of the cell. What changes is the number n.", "A free film of HfO2 with faces that come from the fluorite cube's {111}, 5 layers of cations thick, at its crystal's own lattice, with 1 × (NH3 taken up) on each face of the cell. What changes is the phase and its face."], "method": "Plane-wave PAW DFT in VASP 6.6.1, with static nuclei and a 600 eV cutoff, on a neutral periodic film of Hf20O40H6N2 with 14 Å of vacuum and a dipole correction. It was cut from the crystal's r²SCAN+rVV10 structure (indexed on a cell of 5.087, 5.183 and 5.249 Å at 90.0°, 99.3° and 90.0°), with a face of 6.693 × 7.262 Å at 63.7°. Energies are on a 1×2 k-mesh that is shifted off Γ. Levels are on a 2×2 one with Γ, which can miss a band's edge, and so are HSE06's energies, as differences from r²SCAN+rVV10's. One-shot HSE06 is HSE06's energy and levels on r²SCAN+rVV10's orbitals, without self-consistency. There is no vibrational energy, substrate or electrode. The learned potential PET-MAD, with an electrostatic term of ours, relaxed 483 arrangements of a face on 1 cut of the crystal, with the inside held, and then 48 whole films. With its steps, r²SCAN+rVV10 relaxed 3 structures, and this is the lowest that keeps the phase. The others ended +0.16 and +0.27 eV from it. No larger cell was searched, and no other phase unless the film fell into it. Every atom was free, with no symmetry. The other functionals' values are single points on that structure and on its crystal's. By our own marks, a film keeps its phase if at most a twentieth of its middle layers' bonds break, as few are new, and as vectors they lie within 0.42 Å of the crystal's on average. A bond that moves by over 1.2 Å counts as broken.", "known_errors": ["r²SCAN+rVV10's adsorption energies of water, with no vibrations, against 10 heats measured on oxides' powders: 39% off on average (our mark is 25%), and 10 are too large in size; the changes between them are 59% off (mark 50%), and 26 of 33 go the right way. This missed our marks.", "r²SCAN+rVV10's adsorption energies of water and ammonia, with no vibrations, against 6 from thermal desorption off single faces of TiO2 and MgO: 24% off on average (our mark is 25%), and 5 are too large in size; the changes between them are 40% off (mark 50%), and 6 of 6 go the right way. This met our marks.", "r²SCAN+rVV10's surface energies with water, against 7 measured on powders: 62% off on average (our mark is 25%), and 0 are too large in size; the changes between them are 92% off (mark 50%), and 13 of 17 go the right way. This missed our marks.", "The crystals' ionisation energies in HSE06, one-shot or self-consistent, against 9 from photoemission on oxides and GaN: 7% off on average (our mark is 10%), and 3 are too large in size; the changes between them are 71% off (mark 50%), and 24 of 27 go the right way. This missed our marks.", "A search with twice the effort, from another seed, found a lower form, by over 0.02 J/m², in 3 of 34 films with an ending or moved ions that keep their phase. The largest gain was 0.09 J/m², or 8% of their mean surface energy.", "The records give the forms so found, but a film with no such start may have missed as much.", "With hydrogen on the faces, the levels depend on which of several nearly tied arrangements is lowest. In 33 of our first 94 watered films with several forms, those within 0.1 eV of each other differed by over 0.5 eV in the vacuum's step, and by up to 1.9 eV, or 30% of an ionisation energy.", "In PBEsol, Quantum ESPRESSO's energies for each area differ from VASP's by 1.1% on average, in 82 of our bare films.", "On average over the 348 of our bare HfO2 films that had both, one-shot HSE06 differs from self-consistent HSE06 by 0.3% in the energy for each area, +0.05 eV (+0.6%) in the ionisation energy and +0.13 eV (+2.5%) in the gap.", "Another code, our DFT code, with its own PAW files, puts the polar, antipolar and tetragonal crystals' r²SCAN+rVV10 energies over the monoclinic's within 2.1 meV per cation of VASP's, and within 3.5%."], "thickness_at_the_crystal's_density_nm": 1.57, "r²SCAN+rVV10_phase": "Of the 50 bonds that its middle has as cut, it has broken 0, and it has made 0 new. As vectors they lie 0.02 Å from the crystal's. The coordination there is 6.8. So it keeps its phase.", "energies": {"about": "The film's energy over that of its crystal and the gases, for the area of its two faces, so it's their mean. The cell takes up 2 NH3, as free molecules at 0 K.", "surface_energy_J_per_m2": {"r²SCAN+rVV10": 0.989, "r²SCAN": 0.808, "PBEsol": 0.728, "LDA": 0.83, "one-shot HSE06": 0.741, "spread_as_percent_of_the_main_value": 26}, "the_compound's_usual_phase": "monoclinic (P2₁/c)", "the_film's_energy_over_that_phase's_crystal_and_the_gases_meV_per_cation": {"r²SCAN+rVV10": 269.0, "r²SCAN": 219.8, "PBEsol": 198.0, "LDA": 225.8, "one-shot HSE06": 201.4}, "coverage": "2.30 × (NH3 taken up) per nm²", "energy_of_the_change_from_the_bare_film_eV": {"for": "each (NH3 taken up)", "r²SCAN+rVV10": -1.401, "r²SCAN": -1.235, "PBEsol": -1.224, "LDA": -1.539, "one-shot HSE06": -1.059, "methods_agree_on_the_sign": "yes"}}, "r²SCAN+rVV10_stress": {"about": "The film's stress beyond its crystal's, as the mean of its two faces. It's positive where a face would shrink, and x is along the cell's first axis.", "surface_stress_N_per_m": {"xx": 4.08, "yy": 2.6, "xy": 0.32}}, "levels_eV": {"the_top's_vacuum_over_the_bottom's": {"r²SCAN+rVV10": 0.0, "r²SCAN": 0.0, "PBEsol": 0.0, "LDA": 0.0}, "about_the_edges": "Against the vacuum beside each face. The film's own edges are its last filled and first empty levels, wherever in the film they lie. The crystal's edges are those of the bulk, placed by the mean potential at the middle layers' cations, so they leave out surface states and confinement.", "the_film's_own_edges": {"r²SCAN+rVV10": {"top": {"ionisation_energy": 5.46, "electron_affinity": 1.02}, "bottom": {"ionisation_energy": 5.47, "electron_affinity": 1.02}, "gap": 4.45}, "one-shot HSE06": {"top": {"ionisation_energy": 6.22, "electron_affinity": 0.69}, "bottom": {"ionisation_energy": 6.22, "electron_affinity": 0.7}, "gap": 5.52}}, "the_crystal's_edges": {"r²SCAN+rVV10": {"top": {"ionisation_energy": 5.69, "electron_affinity": 1.13}, "bottom": {"ionisation_energy": 5.69, "electron_affinity": 1.13}, "gap": 4.56}, "one-shot HSE06": {"top": {"ionisation_energy": 6.42, "electron_affinity": 0.67}, "bottom": {"ionisation_energy": 6.43, "electron_affinity": 0.67}, "gap": 5.75}}, "change_in_the_crystal's_ionisation_energy_from_the_bare_film_as_the_faces'_mean": {"r²SCAN+rVV10": -1.59, "one-shot HSE06": -1.6, "methods_agree_on_the_sign": "yes"}}, "r²SCAN+rVV10_structure": {"about": "Coordinations are Hoppe's effective ones, with their weighted bond lengths. An anion's charge is Bader's, with its hydrogens'. A face's anions are those down to 1.2 Å under its outer layer of cations.", "space_group_within_0.05_A": "P-1", "its_cut_leaves_two_like_faces": true, "the_crystal": {"coordination": 6.8, "bond_A": 2.125, "bader_charge_e": 2.65, "anions": ["4 O on 3 cations at 2.08 Å, -1.30 e", "4 O on 4 cations at 2.19 Å, -1.35 e"]}, "layers_of_cations_from_the_top": {"coordination": [6.2, 6.8, 6.8, 6.8, 6.2], "bond_A": [2.124, 2.126, 2.126, 2.126, 2.124], "bader_charge_e": [2.63, 2.66, 2.66, 2.66, 2.63]}, "spacings_between_them_A": [3.145, 3.136, 3.136, 3.145], "their_changes_from_the_crystal's_percent": [0.3, 0.0, 0.0, 0.3], "each_face's_anions_and_any_foreign_ones_inside": {"top": ["1 NH3 on 1 cation at 2.35 Å, +0.07 e", "1 O on 2 cations at 2.01 Å, -1.26 e", "4 O on 3 cations at 2.14 Å, -1.33 e", "2 O on 4 cations at 2.18 Å, -1.35 e"], "bottom": ["1 NH3 on 1 cation at 2.35 Å, +0.07 e", "1 O on 2 cations at 2.01 Å, -1.26 e", "4 O on 3 cations at 2.14 Å, -1.33 e", "2 O on 4 cations at 2.18 Å, -1.35 e"]}, "cell_A": [[6.693, 0.0, 0.0], [3.221, 6.509, 0.0], [0.0, 0.0, 32.6]], "fractional_positions": {"H": "0.9238 0.7305 0.7846; 0.1730 0.7202 0.7789; 0.9474 0.9204 0.7607; 0.7806 0.9571 0.2393; 0.5550 0.1572 0.2212; 0.8040 0.1470 0.2154", "N": "0.0223 0.7638 0.7654; 0.7057 0.1137 0.2347", "O": "0.7846 0.1992 0.7307; 0.1570 0.3418 0.7178; 0.6706 0.8682 0.7140; 0.3902 0.5293 0.7054; 0.1182 0.8902 0.6896; 0.7993 0.5354 0.6723; 0.3497 0.0641 0.6639; 0.6960 0.2027 0.6535; 0.1021 0.5908 0.6356; 0.4577 0.7104 0.6228; 0.0077 0.2377 0.6163; 0.6963 0.8856 0.6041; 0.4166 0.2606 0.5873; 0.1035 0.9061 0.5765; 0.6592 0.4346 0.5696; 0.0168 0.5590 0.5584; 0.4074 0.9494 0.5380; 0.7614 0.0792 0.5266; 0.3185 0.6046 0.5198; 0.0025 0.2525 0.5080; 0.7257 0.6252 0.4920; 0.4097 0.2730 0.4802; 0.9668 0.7985 0.4734; 0.3207 0.9282 0.4620; 0.7113 0.3187 0.4417; 0.0689 0.4430 0.4305; 0.6247 0.9715 0.4236; 0.3115 0.6170 0.4127; 0.0318 0.9920 0.3959; 0.7204 0.6400 0.3837; 0.2704 0.1671 0.3772; 0.6260 0.2867 0.3644; 0.0320 0.6750 0.3465; 0.3784 0.8135 0.3362; 0.9287 0.3422 0.3278; 0.6097 0.9874 0.3104; 0.3377 0.3483 0.2946; 0.0573 0.0094 0.2860; 0.5710 0.5358 0.2823; 0.9434 0.6784 0.2693", "Hf": "0.5173 0.2037 0.7023; 0.0320 0.6466 0.6980; 0.9848 0.2056 0.6854; 0.4701 0.7553 0.6851; 0.8221 0.5707 0.6070; 0.3370 0.0265 0.5991; 0.7741 0.1238 0.5931; 0.2981 0.5717 0.5856; 0.1238 0.9397 0.5105; 0.6470 0.3881 0.5029; 0.0812 0.4896 0.4971; 0.6044 0.9380 0.4895; 0.4300 0.3059 0.4144; 0.9540 0.7538 0.4070; 0.3912 0.8511 0.4009; 0.9060 0.3069 0.3930; 0.2579 0.1223 0.3149; 0.7432 0.6720 0.3147; 0.6960 0.2310 0.3020; 0.2107 0.6739 0.2978"}}, "run_times": ["a crystal's r²SCAN+rVV10 relaxation in VASP, with steps from PET-MAD (12 atoms): 473 s on 16 vCPUs (AMD EPYC).", "a search of the faces with the learned potential PET-MAD, 5 runs (60 to 68 atoms): 224 to 545 s each on 16 vCPUs (AMD EPYC, Intel Xeon).", "a film's r²SCAN+rVV10 relaxation in VASP, with steps from PET-MAD, 4 runs (60 to 68 atoms): 847 to 1,122 s each on 16 vCPUs (AMD EPYC, Intel Xeon).", "relaxations with the learned potential PET-MAD, 2 runs (60 to 68 atoms): 51 to 59 s each on 8 vCPUs (AMD EPYC, Intel Xeon).", "a film's single points in VASP, in r²SCAN+rVV10, r²SCAN, PBEsol and the LDA, with Bader's charges by critic2, 2 runs (60 to 68 atoms): 738 to 1,204 s each on 16 vCPUs (AMD EPYC).", "a film's one-shot HSE06 single point in VASP, after one in r²SCAN+rVV10 (68 atoms): 845 s on 32 vCPUs (Intel Xeon).", "a crystal's single points in VASP, in r²SCAN+rVV10, r²SCAN, PBEsol and the LDA, with Bader's charges by critic2 (12 atoms): 213 s on 8 vCPUs (AMD EPYC).", "a crystal's one-shot HSE06 single point in VASP, after one in r²SCAN+rVV10, 2 runs (12 atoms): 135 to 283 s each on 8 vCPUs (AMD EPYC).", "a crystal's single points in VASP, in r²SCAN+rVV10, r²SCAN, PBEsol and the LDA, with Bader's charges by critic2 (12 atoms): 176 s on 16 vCPUs (AMD EPYC).", "a film's one-shot HSE06 single point in VASP, after one in r²SCAN+rVV10 (60 atoms): 966 s on 16 vCPUs (AMD EPYC).", "a molecule's r²SCAN+rVV10 relaxation in VASP, and its single points in the other functionals (4 atoms): 344 s on 16 vCPUs (Intel Xeon)."]}